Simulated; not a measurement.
{"formula": "Hf3Ir2AuAl3", "space_group": "P-62m", "property": "plasma frequency and Fermi velocity", "method": {"name": "r²SCAN", "program": "The DFT code and BoltzTraP2 26.3.1", "known_error": "In our tests on 28 metals, its plasma frequencies missed the measured ones by 13% in the median and were mostly too high, most of all in the magnets Fe and FeSn, at 1.7 and 2.6 times the measured."}, "notes": ["BoltzTraP2 interpolated the bands from 294 irreducible k-points. The sums over the Fermi surface are at 300 K, without spin–orbit coupling. The plasma frequency is Drude's, unscreened. All electrons are taken to have one mean free path λ, which isn't calculated. Correlations that make electrons heavier are left out."], "caution": "Some of these results are doubtful; see the notes after them.", "structure": {"cell": {"a": 7.272, "c": 3.409}, "sites": [["Hf", "3f", 0.3996, 0, 0], ["Ir", "2d", "1/3", "2/3", 0.5], ["Au", "1a", 0, 0, 0], ["Al", "3g", 0.7266, 0, 0.5]], "relaxed_in": "r²SCAN", "starting_structure": "a calculated one from the Open Quantum Materials Database"}, "values": {"plasma_frequency_eV": 3.43, "rms_fermi_velocity_1e5_m_per_s": 6.88, "resistivity_times_mean_free_path_1e-16_ohm_m2": 29.1, "lowest_plasma_frequency_eV": 0.69, "highest_plasma_frequency_eV": 5.86, "resistivity_times_mean_free_path_along_best_axis_1e-16_ohm_m2": 9.98, "resistivity_times_mean_free_path_along_worst_axis_1e-16_ohm_m2": 658}, "ground_state": {"method": "r²SCAN", "program": "dft", "energy_above_hull_meV_per_atom": 38, "magnetic_order": "none"}, "notes_on_the_results": {"notes": ["The plasma frequency is 0.69 eV in the ab plane and 5.86 along c, with a root mean square of 3.43. On their own k-mesh, these sums have 0.17 states per eV and atom at the Fermi level.", "The resistivity times λ is 658 × 10⁻¹⁶ Ω m² in the ab plane and 9.98 along c, with a harmonic mean of 29.1.", "Its free electrons move almost only along one direction. Such a metal often opens a gap by a Peierls distortion, which needs a larger cell or less symmetry than the relaxation allows."]}, "run_times": {"this_property": ["r²SCAN single point with band energies, 2 runs (9 atoms, 432 k-points): 27 s (bands at 64 k-points) and 35 s (bands at 120 k-points) on 4 vCPUs (AMD EPYC).", "r²SCAN single point with band energies, 3 runs (9 atoms, 432 k-points): from 19 s (bands at 294 k-points) to 25 s (bands at 320 k-points) on 16 vCPUs (AMD EPYC), summing to 65 s.", "BoltzTraP2, band interpolation and Boltzmann transport, 3 runs (9 atoms, 5 bands): from 3 s (64 irreducible k-points) to 5 s (294 irreducible k-points) on 4 vCPUs (AMD EPYC), summing to 12 s.", "Together these used 22 vCPU-minutes."]}}